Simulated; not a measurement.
{"formula": "La3AuGe2", "space_group": "Pnma", "property": "Mössbauer parameters", "of": {"nucleus": "197Au"}, "method": {"name": "r²SCAN", "program": "dft", "known_error": "Those of linear gold(I) were 11 to 38% too small, and those of square-planar gold(III) up to 1.9 mm/s off, most of all where the measured one is near zero. These runs use the DFT code's usual PAW data, as the ground state did."}, "notes": ["The hyperfine field rests on the calculated magnetic order, leaves out its orbital and dipolar parts, which can be as large, and isn't given as a value. It has hardly been tested at this nucleus, and may be several times off.", "Spin–orbit coupling is left out, which can move the gradients at and beside Au. In our tests it moved some heavy elements' by next to nothing, and Bi's in Bi₂Se₃ by over half.", "The gradients are those of the magnetic state, whose order, uneven filling of the orbitals or slight distortion can give a site a gradient or an asymmetry that the structure's symmetry forbids.", "The line was fitted to shifts from −1.47 to +2.45 mm/s, so one outside that range may be further off.", "The remaining notes are on the crystal's structure and ground state.", "r²SCAN can give a metal moments that are too large, or that the real one lacks, and can choose the wrong order."], "structure": {"cell": {"a": 12.323, "b": 4.462, "c": 12.225}, "sites": [["La", "4c", 0.0544, 0.25, 0.125], ["La", "4c", 0.2056, 0.25, 0.8097], ["La", "4c", 0.3749, 0.25, 0.0617], ["Au", "4c", 0.1295, 0.25, 0.3722], ["Ge", "4c", 0.311, 0.25, 0.5017], ["Ge", "4c", 0.4809, 0.25, 0.8161]], "relaxed_in": "r²SCAN", "starting_structure": "a guess, made by putting other elements into a known structure and scaling its cell"}, "values": {"sites": {"Au": {"isomer_shift_mm_per_s": null, "quadrupole_splitting_mm_per_s": 4.01, "Vzz_1e21_V_per_m2": 37.7, "asymmetry": 0.11, "Vzz_axis": "at 87° to its shortest bond (to Ge)", "contact_hyperfine_field_T": null}}}, "ground_state": {"method": "r²SCAN", "program": "dft", "energy_above_hull_meV_per_atom": 63, "magnetic_order": "ferromagnetic"}, "notes_on_the_results": {"notes": ["The parameters are for atoms at rest. Velocities are for the γ ray of 77.3 keV. The splitting has the sign of eQVzz, for the ground level's tabulated quadrupole moment Q of +547 mb (Stone, IAEA, INDC(NDS)-0833, 2021).", "At Au the isomer shift comes out as +4.93 mm/s.", "At Au the calculation gives a contact hyperfine field of +12.6 T, counted as positive along the crystal's net spin moment.", "By Löwdin's projections in the DFT code, Au's d orbitals hold 9.52 electrons, and dxy + dx²−y² − (dxz + dyz)/2 − dz² is −0.03, with z along the axis of Vzz. These counts move charge from anions to cations, so they compare only between sites with like neighbours, and to about 0.03 electron. A positive imbalance makes Vzz more positive, but uneven p orbitals, which aren't counted, often outweigh it.", "The isomer shift is against a source in Pt, from the density at the nucleus by a straight line that is fitted to the measured shifts of 12 sites. It misses those by nearly a fifth of their range, so the shift isn't given as a value."]}, "run_times": {"this_property": ["r²SCAN single point with electric field gradients (24 atoms, 288 k-points, spin-polarised): 13 min on 16 vCPUs (Intel Xeon).", "r²SCAN single point with electric field gradients on a coarser k-mesh as a check (24 atoms, 126 k-points, spin-polarised): 1.9 min on 16 vCPUs (Intel Xeon).", "r²SCAN single point (24 atoms, 126 k-points, spin-polarised): 2.9 min on 16 vCPUs (Intel Xeon).", "Together these used 4.7 vCPU-hours."]}}